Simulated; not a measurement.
{"film": "Ni2Al3", "face": "Ni₂Al₃(10-11)", "precursor": "Ni(dmap)2", "co_reactants": ["Al(CH3)3"], "abbreviations": {"Hdmap": "1-dimethylamino-2-propanol, C5H13NO", "dmap": "1-dimethylamino-2-propoxide, C5H12NO"}, "about": "A calculated cycle of thermal atomic layer deposition (ALD), in growth on one face of the film itself, so it says nothing of nucleation on another material. Its values are calculated, and use a measurement only where they say so. The precursor and the process may never have been tried, and volatility wasn't calculated. * marks an adsorbed species, (g) a gas and (s) a solid. Formulas show which atoms are joined, and no multiple bonds.", "caveat": "In rev-vdW-DF2's tests of this slab with Cl, CO and an adatom, a finer k-mesh than the energies' moved an energy of adsorption by up to 0.01 eV (0.9%), a wider cell (where the site was the same) by 0.01 eV (0.9%), and more held layers by 0.04 eV (2.9%), where the percentages are of those energies' mean size.", "series": ["Thermal ALD on Ni₂Al₃(10-11) with Al(CH3)3, in which the metal's precursor changes", "Thermal ALD on Ni₂Al₃(10-11) from Ni(dmap)2, in which the co-reactant changes", "Thermal ALD from Ni(dmap)2 and Al(CH3)3, in which the film or its face changes"], "conditions": "Ni(dmap)2 at 10 Pa for 2 s, then Al(CH3)3 at 100 Pa for 10 s, each followed by 5 s in vacuum. Single Al(CH3)3 units are in equilibrium with larger molecules, which are taken to land as such units with no barrier.", "method": {"slab": "The slab was cut from the crystal at rev-vdW-DF2's lattice (a = 4.023, c = 4.895 Å), and is 8.5 Å thick, with its lowest 56% of atoms held and Al outermost. In rev-vdW-DF2 it had the lowest surface energy of 27 endings of 9 low-index faces that aren't polar, each in its smallest cell, at chemical potentials midway between those of the film's equilibria with its two neighbouring solids.", "dft": "Plane-wave PAW DFT in our DFT code. Each adsorbed fragment and each step was calculated alone on a slab about 11 to 14 Å wide. Learned potentials proposed poses and paths, and rev-vdW-DF2 gave the structures and the adsorbates' harmonic vibrations. r²SCAN+rVV10, optB88-vdW and RPBE are single points on those. optB88-vdW is close kin to rev-vdW-DF2, so their agreement shows little. RPBE has no dispersion, and can leave a molecule unbound on those structures, which acts as a false barrier to its landing, so its kinetics means little for bulky precursors.", "network": "The steps were listed by rule: the loss of each ligand, the scissions of small fragments, chosen transfers of H and of ligands, and the ways to volatile products. A step outside that list may be faster. A metal complex or silane that any of our cycles doses is taken only in the pose in which it lands, even where a step makes it on the face. Some have a form that is lower by 0.2 to about 2 eV, so such a step can be far too slow. A larger ligand breaks down only by the one or two routes that a rough search with the learned potential PET-MAD found easiest, and takes H in one order. That choice matters: for one Ru precursor, adding other cycles' carbon fragments cut the growth 7 to 600 times, and the precursor's own deposition thousands of times. The co-reactant by itself runs on all this cycle's steps, which depend on the precursor's ligands, so its own deposit, and whether growth counts as self-limited, can differ greatly between cycles on one face.", "rates": "Harmonic transition-state theory, on the adsorbates' own modes less a saddle's lowest, with those under 50 cm⁻¹ raised to that, and ideal gases with their full entropy. There's no tunnelling, and equivalent paths count once. Diffusion and a molecule's landing in its adsorbed state are assumed to have no barrier. An atom joins or leaves a solid, with no barrier, as a bare adatom. On a flat face a lone one usually lies well above the solid, so the last ligand may leave more easily at a real step or island. A metal atom can also do so with one of the face's O, as at a kink, and in a further run with one halogen. Either can give etching, which may or may not be real. Where DFT's layers of a compound film's own elements, or of Al or Zn, gather into islands, atoms also pass straight between those and the solids, which can speed etching as well as growth, though a step's values are a lone adatom's. Other atoms first have to leave theirs.", "simulation": "Our own mean-field rate equations, with 15 sites a nm² and nothing fitted to measurements, ran from the clean face for up to 100 cycles. Residues can go on building up for thousands, so even a growth that isn't marked as still changing may later fall, or stop. By-products never return, one with a metal, Si or B but no C or H leaves no faster than its vapour pressure in that functional allows (where it isn't also a reactant, and the calculated solids and 100 Pa of O2 can make it up; RPBE's is often many powers of ten above the others', and can give false etching), and the face keeps its structure. In a cycle, residues stay on top and block the face, and a solid that their chemical potentials favour is only noted. The precursor was also run by itself, on the steps that all its cycles on this face share, and once more with its metal's carbides, nitrides, oxides and phosphides free to grow and one atomic layer of the film within reach. Any carbon of its own can also become graphite, with no barrier, in a third such run, and in no other. In those three its own O, and its N except on a nitride, are crowded as its other fragments are. No other solid has a surface of its own, so the model can miss the growth of an oxide that ends a real window. The cycles ended sooner only where they repeated exactly, or were very slow to integrate. Any others are marked as still changing if their deposit varied by over 5% plus 0.005 atoms a nm² in the last 30, unless they swing. A swing's mean can depend on the time steps. The metal and each calculated compound of the film's two elements can grow, with no barrier to nucleation or to mixing, though a bare metal atom reaches a compound only through its pure solid, and one atomic layer of the earlier film can react in each cycle, or in the whole of a reactant's run by itself. Many windows rest on that depth. Bare foreign adatoms that are under 1e-20 a site name no solid, unless the face also holds islands of them, or bare carbon chains.", "crowding": "A fragment's binding weakens as in DFT's layers of it, or of one with the same two or more atoms other than H, and steeply beyond the densest, which a small cell can make too sharp for a large ligand. Any other, and NH3, is raised by the layer's spreading pressure times its van der Waals footprint, and if it's volatile by at most its binding. Any attraction in DFT's layers is left out, unless single atoms gather into islands. A gas with a calculated vapour pressure counts as volatile above 1e-4 Pa, a sharp switch that can itself start or stop the growth. Only this cycle's own layers lend their curves, so another cycle on this face may crowd the same fragment differently. A molecule that may lie on top of the layer takes almost no room, so one that evaporates slowly can pile up past a layer. A metal complex's saddle is raised as its reactants are, and any other by the mean of its two sides. There are no hydrogen bonds between unlike species, so NH3 and H2O are hindered too much. In 5678 of our rev-vdW-DF2 calculations of a fragment or a saddle in a layer of another, made after this rule was chosen, the mean rise was 0.52 eV, and 0.80 eV by this rule, whose mean error was 0.50 eV (77% of the rises' mean size). 40% of those layers were of O, CO, Cl or F, and 75% on pure metals. A full layer can jam, since a step's products need their whole size in it, which can give a false lack of growth. Growth can be very sensitive to those sizes: making one residue 7% smaller cut one cycle's a hundredfold, and giving fragments that differ only in H their own sizes, in place of one, moved some onsets by over 200 K, in several functionals alike. The model also assumes that H crowds only H, that bare metal atoms crowd only each other, that a co-reactant's own O, N, halogen, Si, B, Al or Zn species crowd only each other (but for O beside a halide or oxide precursor), and that all the rest crowd each other. In DFT's layers those groups do crowd each other. The assumption stands in for a real layer's defects and for reactions on top of it, so the groups' amounts can add up to more than a real face holds. One further run has a single group. Where a layer was calculated in two cells, and its lone fragment binds more strongly in the wider one than in the narrower, that gain is left out, as is any smaller repulsion."}, "checks_against_measurements": ["This model missed our pass mark against published processes (70% of each outcome right, and temperatures within 50 K, better than guessing their median and 75% in order). So did an earlier version, whose cases guided its changes. It ran at its own doses, on flat faces, and is fitted to no case, but wasn't built blind to any. Growth counted, self-limited or not, at any temperature that the paper tried, unless one foreign solid stayed favoured. The figures are rev-vdW-DF2's. Its new cases are too few for a pass. Of 6 processes that grew the metal, it grew it in 3, but all of those are just old cases with one more dose. In 6 that grew an oxide or a nitride, it grew no metal, but nothing else either. For 7 precursors, its temperatures of decomposition were a mean 219 K from the published ones (42% of the absolute temperature; +162 K with its sign), or 120 K (23%; +40 K) if their carbon can become graphite, against 85 K for guessing their median. Many of the published ones are only upper bounds, and one is disputed. On the old cases, which are no test of the changes, it grew the metal in 19 of the 24 that did (RPBE in 4, and rev-vdW-DF2 in 2 if every adsorbate crowds every other), and wrongly in 3 of the 11 that didn't. It was off by 78 K (16%; +58 K) in 18 lowest reported temperatures of growth, against 47 K for guessing, and by 267 K (50%; +255 K) in 8 of decomposition, or 126 K (24%; +37 K) with graphite, against 86 K. Temperatures outside 50 to 650 °C count as those ends, and without graphite 9 of the 15 precursors didn't decompose below 650 °C. Most of the processes that grew the metal burn the ligands of Ru, Rh or Ir, and none confirms the model's growth from a chloride, or of a silicide or an aluminide.", "The model also missed our pass mark on published processes for Co, Cu, Ni, Pt, W and four nitrides, with no silicide or aluminide among them. They were listed beforehand, but the model was then changed after runs on closely related cycles, and a few weren't calculated. In rev-vdW-DF2 it grew the metal in 13 of 15 that did (7 if every adsorbate crowds every other, and 4 in RPBE), though two of those were only a Cu precursor's own decomposition. The count stayed at 13 until more of nitrogen's steps were added, which made it 14, but that came after these results had been seen, so the gain is no test. It grew the metal in just 2 of 12 more that had been set aside as poorer tests. It grew a conducting nitride in 2 of 10 that did, and only from 450 °C. Of 28 that gave an oxide, another nitride or nothing, it wrongly grew the conductor in 11 (4 with that crowding), and nothing in 14. With O₂ or O₃ as the only co-reactant, all 12 processes of Co, Cu, Ni and W really gave oxides, but it gave the metal in 7. It was off by a mean 122 K (23% of the absolute temperature; +89 K with its sign) in 11 lowest reported temperatures of growth, most of all on the nitrides, against 79 K for guessing their median. In 11 temperatures of decomposition, many only bounds and none on Cu or Ni, it was off by 264 K (51%; +264 K), or 135 K (26%; +84 K) with graphite, against 66 K. Those figures count as 650 °C the 2 that didn't grow below that, and the 7 that didn't decompose (1 with graphite).", "Every one was too far uphill in every method, so the methods' spread doesn't show this error. VASP repeated three of them in all but RPBE, and was a further 0.05 to 0.36 eV uphill (2% to 13% of the error). In rev-vdW-DF2, 93 differences between them of over 0.3 eV (5.1 on average) were 15% off, and 95% had the right sign. So rev-vdW-DF2 missed our pass mark (0.5 eV and 15%). For 3 that burn two precursors' ligands, the mean absolute error was 5.53 eV (8.9% of the mean size) in rev-vdW-DF2, 4.46 (7.1%) in r²SCAN+rVV10, 5.67 (9.1%) in optB88-vdW and 4.88 (7.8%) in RPBE. So rev-vdW-DF2 missed our pass mark (the same).", "Against 15 barriers of small molecules on Ru, Rh, Ir and NiAl, derived from measurements (three are those of functionals that match molecular beams, one of them RPBE), the mean absolute error was 0.41 eV (46% of the mean size) in rev-vdW-DF2, 0.50 (55%) in r²SCAN+rVV10, 0.35 (39%) in optB88-vdW and 0.16 (18%) in RPBE. On average rev-vdW-DF2 put the 7 from the gas 0.56 eV (77%) too low, the 5 splittings on the surface 0.29 eV (31%) too low and the 3 recombinations 0.28 eV (22%) too high. In rev-vdW-DF2, 29 differences between them of over 0.2 eV (0.87 on average) were 58% off, and 86% had the right sign. So rev-vdW-DF2 missed our pass mark (0.2 eV and 25%, with differences under 50% off and 85% right in sign). RPBE met it. Trends between faces are barely tested. No measured case had a halogen, a precursor or a large ligand, or was on Mo or a silicide.", "Against 9 binding energies of H, O and small molecules on Ru, Rh and Ir, derived from measurements, the mean absolute error was 0.33 eV (29% of the mean size) in rev-vdW-DF2, 0.49 (43%) in r²SCAN+rVV10, 0.33 (29%) in optB88-vdW and 0.29 (25%) in RPBE. In rev-vdW-DF2, all of them were too strong. RPBE's error is mostly that of NH₃ and two alkanes, which it binds too weakly or not at all. In rev-vdW-DF2, 7 differences between them of over 0.2 eV (0.61 on average) were 25% off, and 100% had the right sign. So rev-vdW-DF2 missed our pass mark (0.2 eV and 25%, with differences under 50% off and 85% right in sign). Trends between faces are barely tested. No measured case had a halogen, a precursor or a large ligand, or was on Mo or a compound."], "this_network": {"fragments": 83, "steps": {"with a saddle": 130, "with no saddle on their lowest proposed path": 1}, "layers": 20}, "how_steps_are_given": "Each functional's list is the reaction energy and the barrier (electronic, in eV), and log10 of the rate constant per second at 200, 300 and 400 °C. All are for the bare face, and count from reactants that lie apart, so crowding changes them. A rate is the constant times each reactant's coverage, and a landing's is for one site at its dose's pressure. The bonds and the prefactor are rev-vdW-DF2's, and the prefactor goes with the electronic barrier at 300 °C. The lists of fastest steps rank only scissions, chosen transfers and desorption, and not additions or most other reverse steps, which may be faster.", "cycle": {"simulation": "rev-vdW-DF2's at 250 °C", "outcome": "unlimited growth, off the film's composition, with solid C favoured", "its last cycle's balance for each Ni atom, to two figures, without traces but with side reactions, which an endless supply of gas can make huge": "Ni(dmap)2(g) + 3 Al(CH3)3(g) → 0.015 Ni2Al3(s) + 0.018 Ni3Al4(s) + 0.92 NiAl(s) + 2 Al(dmap)(CH3)2(g) + 0.07 H2(g) + 5.1 CH3(g)", "route": "One closed route along that cycle's net flows, for one unit of NiAl. Others run beside it, so its net reaction needn't be the balance.", "net": {"reaction": "Ni(dmap)2(g) + 3 Al(CH3)3(g) → NiAl(s) + 2 Al(dmap)(CH3)2(g) + 5 CH3(g)", "electronic energy, and free energy at 200, 300 and 400 °C with each gas at 1 bar, in eV": {"rev-vdW-DF2": [3.57, 1.4, 1.03, 0.66], "r²SCAN+rVV10": [2.6, 0.44, 0.06, -0.31], "optB88-vdW": [3.54, 1.37, 1.0, 0.63], "RPBE": [3.3, 1.14, 0.77, 0.4]}, "agreement": "The functionals agree on the sign at 300 °C, where they differ by up to 0.97 eV, or 136% of its mean size.", "by_other_methods": {"about": "Enthalpy at 298 K, partly from measurement. The gases and the solid's free atoms are in each method, in Gaussians, with rev-vdW-DF2's vibrations. The atoms condense by their elements' measured enthalpies of sublimation (CRC Handbook, 2000), and a compound forms from its elements in rev-vdW-DF2. It has no spin–orbit coupling, whose lowering of a heavy atom would put deposition further downhill. No rate or simulation uses it. Against the tabulated enthalpies of 12 reductions of gaseous halides and oxides by H₂, the mean absolute error was 0.46 eV (20% of the mean size) in ωB97M-V, 0.55 (23%) in ωB97M(2) and 0.35 (15%) in CCSD(T). So ωB97M-V missed our pass mark (0.5 eV and 15%). On the 26 reactions by which the slabs' methods were checked, the mean absolute error was 0.72 eV (21% of the mean size) in ωB97M-V, 0.85 (25%) in ωB97M(2) and 0.32 (9.4%) in CCSD(T). On the 3 that burn ligands, the mean absolute error was 1.68 eV (2.7% of the mean size) in ωB97M-V, 1.68 (2.7%) in ωB97M(2) and 0.32 (2.1%) in CCSD(T) (on the 1 that gave a value). No scored case had Rh or Ir. The double hybrid ωB97M(2) can break down on Ni and Co complexes: it gives 4.0 eV for Ni(CO)4 → Ni + 4 CO, over twice CCSD(T)'s 1.9. No scored case had Co.", "enthalpy_at_25_°C_eV": {"CCSD(T)": 3.33, "ωB97M-V": 3.02, "ωB97M(2)": 3.97}}}, "doses": [{"dose": "Ni(dmap)2", "sum": "2 Ni3Al4(s) + Ni(dmap)2(g) → 6 NiAl(s) + 2 Al(dmap)* + Ni*", "steps": [{"step": "Ni(dmap)2(g) → Ni(dmap)2*", "rev-vdW-DF2": [-5.39, 0.0, 3.7, 3.7, 3.6], "r²SCAN+rVV10": [-5.49, 0.0, 3.7, 3.7, 3.6], "optB88-vdW": [-5.6, 0.0, 3.7, 3.7, 3.6], "RPBE": [-3.44, 0.0, 3.7, 3.7, 3.6]}, {"step": "Ni(dmap)2* → Ni(dmap)* + dmap*", "rev-vdW-DF2": [-0.92, 0.33, 9.7, 10.3, 10.7], "r²SCAN+rVV10": [-0.83, 0.47, 8.2, 9.1, 9.7], "optB88-vdW": [-0.9, 0.3, 10.0, 10.6, 11.0], "RPBE": [-1.13, 0.45, 8.4, 9.3, 9.8], "log10_prefactor": 13.2}, {"step": "Ni(dmap)* → Ni* + dmap*", "rev-vdW-DF2": [0.2, 0.8, 4.0, 5.5, 6.5], "r²SCAN+rVV10": [0.34, 0.9, 3.0, 4.6, 5.8], "optB88-vdW": [0.18, 0.79, 4.1, 5.5, 6.6], "RPBE": [0.25, 0.94, 2.4, 4.2, 5.4], "log10_prefactor": 12.5}, {"step": "Ni3Al4(s) → 3 NiAl(s) + Al*", "times": "2", "reaction_energy_eV": {"rev-vdW-DF2": 0.41, "r²SCAN+rVV10": 0.5, "optB88-vdW": 0.42, "RPBE": 0.34}}, {"step": "Al* + dmap* → Al(dmap)*", "times": "2", "note": "Its top is the highest of several saddles.", "rev-vdW-DF2": [0.38, 1.12, 1.8, 3.8, 5.3], "r²SCAN+rVV10": [0.38, 1.22, 0.7, 3.0, 4.5], "optB88-vdW": [0.39, 1.09, 2.1, 4.1, 5.5], "RPBE": [0.24, 0.97, 3.4, 5.1, 6.4], "log10_prefactor": 13.6}]}, {"dose": "Al(CH3)3", "sum": "5 NiAl(s) + 2 Al(dmap)* + 3 Al(CH3)3(g) + Ni* → 2 Ni3Al4(s) + 2 Al(dmap)(CH3)2(g) + 5 CH3(g)", "steps": [{"step": "Al(CH3)3(g) → Al(CH3)3*", "times": "3", "rev-vdW-DF2": [-1.17, 0.0, 5.0, 4.9, 4.9], "r²SCAN+rVV10": [-1.32, 0.0, 5.0, 4.9, 4.9], "optB88-vdW": [-1.18, 0.0, 5.0, 4.9, 4.9], "RPBE": [-0.38, 0.0, 3.7, 3.2, 2.9]}, {"step": "Al(CH3)3* → Al(CH3)2* + CH3*", "times": "3", "rev-vdW-DF2": [-0.58, 0.0, 12.8, 12.7, 12.7], "r²SCAN+rVV10": [-0.64, 0.02, 12.5, 12.5, 12.5], "optB88-vdW": [-0.58, 0.0, 12.8, 12.8, 12.8], "RPBE": [-0.65, 0.0, 12.9, 12.8, 12.8], "log10_prefactor": 12.7}, {"step": "Al(CH3)2* → Al(CH3)* + CH3*", "times": "3", "rev-vdW-DF2": [-0.64, 0.01, 12.8, 12.8, 12.8], "r²SCAN+rVV10": [-0.61, 0.06, 12.3, 12.4, 12.5], "optB88-vdW": [-0.7, 0.0, 12.9, 12.9, 12.9], "RPBE": [-0.75, 0.0, 12.8, 12.8, 12.9], "log10_prefactor": 12.9}, {"step": "Al(CH3)* → Al* + CH3*", "times": "3", "rev-vdW-DF2": [-0.22, 0.72, 4.6, 5.9, 6.8], "r²SCAN+rVV10": [-0.18, 0.81, 3.6, 5.1, 6.1], "optB88-vdW": [-0.22, 0.76, 4.2, 5.5, 6.5], "RPBE": [-0.11, 0.93, 2.4, 4.0, 5.2], "log10_prefactor": 12.2}, {"step": "Al(dmap)* + CH3* → Al(dmap)(CH3)*", "times": "2", "rev-vdW-DF2": [0.04, 0.76, 3.8, 5.2, 6.2], "r²SCAN+rVV10": [0.02, 0.69, 4.5, 5.8, 6.7], "optB88-vdW": [0.01, 0.81, 3.3, 4.8, 5.8], "RPBE": [0.12, 1.0, 1.2, 3.0, 4.3], "log10_prefactor": 11.8}, {"step": "Al(dmap)(CH3)* + CH3* → Al(dmap)(CH3)2*", "times": "2", "rev-vdW-DF2": [0.5, 1.07, 0.1, 2.1, 3.5], "r²SCAN+rVV10": [0.49, 1.06, 0.2, 2.2, 3.6], "optB88-vdW": [0.54, 1.14, -0.7, 1.5, 3.0], "RPBE": [0.79, 1.32, -2.5, -0.1, 1.7], "log10_prefactor": 11.5}, {"step": "Al(dmap)(CH3)2* → Al(dmap)(CH3)2(g)", "times": "2", "rev-vdW-DF2": [1.83, 1.83, 0.1, 3.4, 5.6], "r²SCAN+rVV10": [1.95, 1.95, -1.2, 2.3, 4.7], "optB88-vdW": [1.92, 1.92, -0.9, 2.5, 4.9], "RPBE": [0.31, 0.31, 13.0, 13.1, 13.1], "log10_prefactor": 19.5}, {"step": "CH3* → CH3(g)", "times": "5", "rev-vdW-DF2": [2.63, 2.63, -11.2, -6.5, -3.3], "r²SCAN+rVV10": [2.53, 2.53, -10.2, -5.7, -2.6], "optB88-vdW": [2.64, 2.64, -11.3, -6.7, -3.4], "RPBE": [2.27, 2.27, -7.3, -3.3, -0.6], "log10_prefactor": 16.6}, {"step": "Ni* → Ni(s)", "reaction_energy_eV": {"rev-vdW-DF2": 0.06, "r²SCAN+rVV10": -0.2, "optB88-vdW": 0.13, "RPBE": 0.2}}, {"step": "1/3 Ni(s) + Al* → 1/3 NiAl3(s)", "times": "3", "reaction_energy_eV": {"rev-vdW-DF2": -0.47, "r²SCAN+rVV10": -0.54, "optB88-vdW": -0.41, "RPBE": -0.43}}, {"step": "3/5 NiAl3(s) → 1/5 Ni3Al4(s) + Al*", "times": "5/3", "reaction_energy_eV": {"rev-vdW-DF2": 0.03, "r²SCAN+rVV10": 0.07, "optB88-vdW": -0.04, "RPBE": 0.0}}, {"step": "3 NiAl(s) + Al* → Ni3Al4(s)", "times": "5/3", "reaction_energy_eV": {"rev-vdW-DF2": -0.41, "r²SCAN+rVV10": -0.5, "optB88-vdW": -0.42, "RPBE": -0.34}}]}]}, "competing_reactions": {"fastest_steps_of_each_reactant_and_ligand": {"Ni(dmap)2*": [{"step": "Ni(dmap)2* → Ni(dmap)* + dmap*", "values": "as above"}, {"step": "Ni(dmap)2* → Ni(CH3N(CH3)CH2C(CH3)O)(dmap)* + H*", "rev-vdW-DF2": [0.22, 1.42, 0.5, 2.9, 4.5], "r²SCAN+rVV10": [0.25, 1.42, 0.6, 2.9, 4.6], "optB88-vdW": [0.17, 1.41, 0.7, 3.0, 4.6], "RPBE": [0.52, 1.49, -0.2, 2.3, 4.0], "log10_prefactor": 15.4}, {"step": "Ni(dmap)2* + H* → Ni(dmap)* + Hdmap*", "rev-vdW-DF2": [0.8, 1.86, -5.8, -2.4, 0.0], "r²SCAN+rVV10": [0.94, 2.07, -8.0, -4.2, -1.6], "optB88-vdW": [0.95, 1.97, -6.9, -3.4, -0.8], "RPBE": [0.49, 1.87, -6.0, -2.6, -0.2], "log10_prefactor": 13.9}, {"step": "Ni(dmap)2* → Ni(dmap)2(g)", "rev-vdW-DF2": [5.39, 5.39, -37.8, -28.0, -21.1], "r²SCAN+rVV10": [5.49, 5.49, -38.9, -28.9, -21.8], "optB88-vdW": [5.6, 5.6, -40.1, -29.8, -22.6], "RPBE": [3.44, 3.44, -17.0, -10.8, -6.4], "log10_prefactor": 19.4}], "Al(CH3)3*": [{"step": "Al(CH3)3* → Al(CH3)2* + CH3*", "values": "as above"}, {"step": "Al(CH3)3* → Al(CH3)3(g)", "rev-vdW-DF2": [1.17, 1.17, 5.8, 7.8, 9.2], "r²SCAN+rVV10": [1.32, 1.32, 4.2, 6.5, 8.1], "optB88-vdW": [1.18, 1.18, 5.7, 7.8, 9.2], "RPBE": [0.38, 0.38, 13.0, 13.1, 13.1], "log10_prefactor": 18.1}], "dmap*": [{"step": "dmap* → CH3CHCH2N(CH3)CH3* + O*", "rev-vdW-DF2": [-1.6, 1.25, 1.2, 3.4, 4.9], "r²SCAN+rVV10": [-1.72, 1.27, 1.0, 3.2, 4.8], "optB88-vdW": [-1.67, 1.22, 1.6, 3.7, 5.2], "RPBE": [-1.5, 1.42, -0.6, 1.9, 3.7], "log10_prefactor": 14.4}, {"step": "dmap* → CH3N(CH3)CH2C(CH3)O* + H*", "rev-vdW-DF2": [-0.05, -1.5, 1.1, 3.0], "r²SCAN+rVV10": [-0.04, 1.66, -2.4, 0.4, 2.3], "optB88-vdW": [-0.12, 1.59, -1.7, 1.0, 2.9], "RPBE": [0.05, 1.6, -1.8, 0.9, 2.8], "log10_prefactor": 15.0}], "CH3*": [{"step": "CH3* → CH2* + H*", "rev-vdW-DF2": [-0.02, 1.44, -1.7, 0.7, 2.4], "r²SCAN+rVV10": [0.0, 1.56, -2.9, -0.3, 1.5], "optB88-vdW": [-0.07, 1.49, -2.2, 0.3, 2.1], "RPBE": [0.02, 1.5, -2.4, 0.2, 1.9], "log10_prefactor": 13.4}, {"step": "CH3* → CH3(g)", "values": "as above"}]}, "the_precursor_alone": {"about": "One dose and purge of the precursor on the clean face at 400 °C, in rev-vdW-DF2's simulation.", "gases_given_off_less_taken_up_per_nm2": {"CH3N(CH3)CH2C(CH3)O(g)": 8100, "H2(g)": 4100, "Ni(dmap)2(g)": -4100, "CH3CHCHN(CH3)CH3(g)": 9.1, "CH3NCH2(g)": 2.1, "CH3CHCH2(g)": 1.9, "Hdmap(g)": 0.79}, "left_on_each_nm2": {"Ni*": 12, "O*": 11, "CH2CC*": 0.2, "CH3NCH*": 0.18, "CH*": 0.1, "CHCHCH*": 0.098}, "one_of_its_routes": "Ni(dmap)2(g) → Ni(s) + 2 CH3N(CH3)CH2C(CH3)O(g) + H2(g)", "steps": [{"step": "Ni(dmap)2(g) → Ni(dmap)2*", "values": "as above"}, {"step": "Ni(dmap)2* → Ni(dmap)* + dmap*", "values": "as above"}, {"step": "Ni(dmap)* → Ni(CH3N(CH3)CH2C(CH3)O)* + H*", "times": "2", "rev-vdW-DF2": [0.43, 1.5, -0.5, 1.9, 3.7], "r²SCAN+rVV10": [0.46, 1.49, -0.5, 1.9, 3.7], "optB88-vdW": [0.37, 1.47, -0.3, 2.1, 3.8], "RPBE": [0.55, 1.59, -1.5, 1.1, 3.0], "log10_prefactor": 15.1}, {"step": "Ni(CH3N(CH3)CH2C(CH3)O)* → Ni* + CH3N(CH3)CH2C(CH3)O*", "times": "2", "rev-vdW-DF2": [-0.29, 3.9, 5.3, 6.3], "r²SCAN+rVV10": [-0.16, 0.85, 3.1, 4.7, 5.8], "optB88-vdW": [-0.31, 0.81, 3.6, 5.0, 6.1], "RPBE": [-0.24, 0.99, 1.7, 3.5, 4.7], "log10_prefactor": 12.2}, {"step": "Ni* + dmap* → Ni(dmap)*", "rev-vdW-DF2": [-0.2, 0.61, 6.4, 7.5, 8.3], "r²SCAN+rVV10": [-0.34, 0.56, 6.9, 7.9, 8.6], "optB88-vdW": [-0.18, 0.62, 6.3, 7.4, 8.2], "RPBE": [-0.25, 0.69, 5.4, 6.7, 7.6], "log10_prefactor": 12.8}, {"step": "CH3N(CH3)CH2C(CH3)O* → CH3N(CH3)CH2C(CH3)O(g)", "times": "2", "rev-vdW-DF2": [3.17, 3.17, -12.5, -6.8, -2.8], "r²SCAN+rVV10": [3.34, 3.34, -14.4, -8.3, -4.1], "optB88-vdW": [3.31, 3.31, -14.0, -8.0, -3.8], "RPBE": [1.73, 1.73, 2.8, 5.8, 7.9], "log10_prefactor": 21.1}, {"step": "2 H* → H2*", "rev-vdW-DF2": [0.8, 1.05, 2.4, 4.2, 5.6], "r²SCAN+rVV10": [0.92, 1.19, 0.9, 3.0, 4.5], "optB88-vdW": [0.87, 1.13, 1.5, 3.5, 5.0], "RPBE": [0.73, 1.05, 2.3, 4.2, 5.6], "log10_prefactor": 13.4}, {"step": "H2* → H2(g)", "rev-vdW-DF2": [0.05, 0.05, 11.5, 11.4, 11.3], "r²SCAN+rVV10": [0.05, 0.05, 11.5, 11.4, 11.3], "optB88-vdW": [0.06, 0.06, 11.3, 11.3, 11.2], "RPBE": [-0.01, 0.0, 12.1, 11.9, 11.8], "log10_prefactor": 11.8}, {"step": "Ni* → Ni(s)", "values": "as above"}]}, "by_thermodynamics": {"about": "Each reactant's most favourable overall reaction by itself or with the film, whatever its rate, among the calculated solids and this network's gases, by rev-vdW-DF2's free energy at 300 °C.", "Ni(dmap)2": {"reaction": "13/3 Ni2Al3(s) + Ni(dmap)2(g) → 2/3 Al2O3(s) + 29/3 NiAl(s) + 2 AlN(s) + 4 C(s) + 6 CH4(g)", "electronic energy, and free energy at 200, 300 and 400 °C with each gas at 1 bar, in eV": {"rev-vdW-DF2": [-15.43, -19.27, -19.95, -20.61], "r²SCAN+rVV10": [-16.45, -20.3, -20.97, -21.64], "optB88-vdW": [-15.83, -19.67, -20.35, -21.01], "RPBE": [-14.55, -18.4, -19.07, -19.74]}, "agreement": "The functionals agree on the sign at 300 °C, where they differ by up to 1.90 eV, or 9% of its mean size."}, "Al(CH3)3": {"reaction": "Al(CH3)3(g) → 1/4 Al4C3(s) + 9/4 CH4(g)", "electronic energy, and free energy at 200, 300 and 400 °C with each gas at 1 bar, in eV": {"rev-vdW-DF2": [-1.58, -1.92, -1.98, -2.05], "r²SCAN+rVV10": [-1.71, -2.04, -2.11, -2.17], "optB88-vdW": [-1.54, -1.87, -1.94, -2.01], "RPBE": [-1.28, -1.62, -1.69, -1.75]}, "agreement": "The functionals agree on the sign at 300 °C, where they differ by up to 0.42 eV, or 22% of its mean size."}}, "decomposition_in_the_gas": {"method": "Single points in Gaussian bases in our DFT code, on PBE0-D3(BJ) structures, for the single steps that a search with the learned potential OrbMol-v2 found likeliest. Saddles have transition-state theory's rates, and bonds that break without one a ceiling, from rejoining at every collision. The rates are for 10 Pa of the vapour in 100 Pa of N2, and are forward ones alone, so less is lost where the products rejoin. Surfaces, chains and routes of several steps aren't counted, and can be far faster. Against 5 measured rates of silanes' and aluminium alkyls' eliminations at high pressure, the rates were off by a mean factor of 18.1 in ωB97M-V, 19.8 in PBE0-D3(BJ) and 86.0 in r²SCAN-D4. As free-energy barriers, in ωB97M-V, 8 differences between them of over 0.2 eV (0.68 on average) were 29% off, and 100% had the right sign. So ωB97M-V missed our pass mark (tenfold, with differences under 50% off and 85% right in sign). No transition metal's rate was checked, nor the slowing at low pressure. These rates aren't in the simulation.", "Ni(dmap)2": {"fastest_at_400_°C": "Ni(dmap)2 → NiH(dmap) + CH3N(CH3)CH2C(CH3)O", "doubts": ["Some of these results are doubtful; see the notes after them."], "log10 of the calculated channels' forward rate per second at 200, 300 and 400 °C": {"ωB97M-V": [-4.7, -1.4, 0.9], "PBE0-D3(BJ)": [-3.3, -0.3, 1.9], "r²SCAN-D4": [-3.3, 0.2, 2.5], "ωB97M(2)": [-8.7, -3.2, 0.1], "CCSD(T)": [-6.8, -1.6, 0.8]}, "notes_on_the_results": {"doubts": ["The total lacks Ni(dmap)2 → Ni(dmap)(CH3) + CH3N(CH3)CH2CHO, which has no rate but may be faster.", "The fastest channel, Ni(dmap)2 → NiH(dmap) + CH3N(CH3)CH2C(CH3)O, needs a change of spin, so its real rate may be lower by many powers of ten.", "ωB97M-V's energy of Ni(dmap)2 → NiH(dmap) + CH3N(CH3)CH2C(CH3)O is 44 kJ/mol below CCSD(T)'s 293 (both electronic), so the main value is unsure.", "The energy of Ni(dmap)2 → NiH(dmap) + CH3N(CH3)CH2C(CH3)O by ωB97M(2) lies 49 kJ/mol outside the other functionals' 243 to 262 (all electronic). Either side may be wrong."]}}, "Al(CH3)3": {"fastest_at_400_°C": "Al(CH3)3 → Al(CH3)2 + CH3", "log10 of a ceiling on the calculated channels' forward rate per second at 200, 300 and 400 °C": {"ωB97M-V": [-21.6, -14.8, -9.9], "PBE0-D3(BJ)": [-18.9, -12.6, -8.1], "r²SCAN-D4": [-17.6, -11.4, -7.1], "ωB97M(2)": [-21.1, -14.3, -9.6], "CCSD(T)": [-20.3, -13.7, -9.0]}}}}, "simulated_growth": {"about": "Simulated every 25 °C. Growth is the metal's atoms a nm² in the last cycle, and counts from 0.15. It's unlimited, as in chemical vapour deposition, if it's over 30 or if a dose of the precursor by itself still deposits over a quarter as much after 200 to 1,900 s of it, on the shared steps, which lack any traps or routes that this cycle's add. That deposit may then still be changing, by tenfold or more. What one reactant deposits otherwise is named at about that share, and etching is a net loss of the metal. Such rates assume an endless supply of gas. Self-limited growth needn't be saturated, since the cycle may clear the residues that stop a reactant by itself. A window is where growth is self-limited, the metal's share of the deposit is within 9 at.% of the film's, the precursor doesn't go on depositing with its residues, and no foreign solid is named. One is named only if it's favoured at the end of every dose (in unlimited growth, of the precursor's), among the elements and the incomplete set of compounds, nearly all binary, that were calculated. The face also has to hold over one atom a nm² of each of its foreign elements, even if only in whole ligands, so a solid may be favoured within a window too. Of several, the one that gains most for each of its atoms is named, though another may be more stable. Where the cycles swing, and no solid passes that test in all of them, one that passes it in over half of them is named. Wherever growth passed those tests as self-limited, up to five cycles were also run with the precursor's dose 100 times as long, and likewise with that of any co-reactant with Al or Zn. The precursor's part of a deposit is its metal, and that co-reactant's is all the rest. Unless that part was then under 4.5 atoms a nm², or under 7.5 times the usual growth, whole runs followed with the dose 10 and 100 times as long, and one that swings gives its mean. A rise from one length to the next is steep if each usual dose's length adds over 0.15 atoms a nm², and over a quarter of the usual growth. Growth doesn't count as self-limited where that part passes 45 atoms a nm² (80 for the precursor on a metal, with a co-reactant of Si or B, or with one of Al or Zn where the precursor alone deposits under 0.15) with or after a steep rise, even if it then levels off. Where the hundredfold dose gave under 45, but over 13.5 and over 22.5 times the usual growth, a dose 1,000 times as long was run too, which counts only if its own rise is steep. All those runs start from the clean face, which a longer dose can poison sooner, so a rise can be missed. The amounts are given up to 400 °C, and not for the further runs. All four functionals put every checked deposition from a halide, a carbonyl or RuO4 too far uphill, by about half of its enthalpy's mean size, so a lack of growth, or etching, may be false even where they agree.", "doubt": "Any metal from the precursor by itself grows at this compound face's rates, though it would soon cover the face, so such growth may be false. As the precursor lands, a ligand already lets go of much of its hold on the metal, so its binding includes that, and its first barriers aren't those of the whole molecule. Whether a search finds such a form is partly chance, and can make similar precursors' binding differ by over 2 eV. The precursor's carbon has no sink in the model's main runs, so any that stays shuts the face, and limits the growth by assumption. A lack of deposition by the precursor alone, or a window's upper end, is therefore no sign that it's stable. In the other limit, if its carbon can also become graphite with no barrier, which may be too easy, the precursor alone first goes on depositing at 225 °C in rev-vdW-DF2. Only bare C atoms and chains become graphite, so any other fragments can jam the face, and delay that by over 100 K. At 100 °C in RPBE, where no growth is given, Ni starts to deposit within 200 more cycles, though perhaps not as the pure film. A functional was run so long at one temperature at most, so growth may start late at others too. At 225 °C in rev-vdW-DF2 the cycles don't settle, but swing, and their mean is given. Such swings need the model's uniform layer, and may not be real. Near or below the simulated amounts of C* and O*, DFT's layers rebuild the face or react, so their saturation is unsure, and a real face may go on reacting.", "rev-vdW-DF2": {"outcomes": {"50 °C": "no growth of Ni2Al3", "75 to 225 °C": "no growth of Ni2Al3, with solid C favoured", "250 °C": "unlimited growth, off the film's composition, with solid C favoured", "275 °C": "unlimited growth, with solid C favoured; the precursor by itself deposits more if its residues can form Ni3C (which is unstable to its elements at 300 °C, and so stands for an impure film)", "300 °C": "unlimited growth, with solid C favoured", "325 °C": "no growth of Ni2Al3, with solid C favoured", "350 °C": "no growth of Ni2Al3, with solid C favoured; the co-reactant by itself, from the clean face, goes on depositing its own metal", "375 to 400 °C": "the cycles deposit an excess of the co-reactant's metal, with solid C favoured; the co-reactant by itself, from the clean face, goes on depositing its own metal", "425 °C": "the cycles deposit an excess of the co-reactant's metal, with solid C favoured; the co-reactant by itself, from the clean face, goes on depositing its own metal; the precursor by itself deposits more if its residues can form Ni3C (which is unstable to its elements at 300 °C, and so stands for an impure film)", "450 °C": "the cycles deposit an excess of the co-reactant's metal, with solid C favoured; the co-reactant by itself, from the clean face, goes on depositing its own metal", "475 to 525 °C": "the cycles deposit an excess of the co-reactant's metal, off the film's composition, with solid C favoured; a dose converts or removes nearly all of the main solid within reach, so the amounts may depend on that assumed depth; the co-reactant by itself, from the clean face, goes on depositing its own metal", "550 to 650 °C": "unlimited growth, off the film's composition, with solid C favoured; a dose converts or removes nearly all of the main solid within reach, so the amounts may depend on that assumed depth; the co-reactant by itself, from the clean face, goes on depositing its own metal"}, "°C": [100, 150, 200, 250, 300, 350, 400], "Ni in a cycle": [0.0066, 0, 0.018, 0.15, 0.2, 0, 0], "Al in a cycle": [0, 0, 0.041, 0.16, 0.39, 0.39, 3.6], "Ni from the precursor alone, with no sink for its carbon": [0, 0.018, 0.011, 0.32, 0.053, 0.023, 0.068], "the same if its residues can form solids": [0, 0.018, 0.011, 0.3, 0.038, 0.023, 0.1], "Ni from the precursor alone, if its residues can form solids, and its carbon graphite, with no barrier": [0, 0.018, 0.023, 1.5, 0.17, 0.023, 0.1], "atoms from Al(CH3)3 alone, in one dose after a long exposure of the clean face": [0, 0, 0, 0, 0.007, 0.36, 3.6], "still_changing_in_the_last_cycle": "100, 200, 275 to 325 and 475 °C", "earlier_cycles_that_did_grow_where_the_last_doesn't,_if_ten_or_more": {"325 °C": 93, "350 °C": 24}, "where_the_layer_swings_from_cycle_to_cycle_so_that_the_last_ones'_mean_is_given": "225 °C", "C left in broken ligands by its first dose": [0, 0, 3.8, 10, 10, 8.0, 1.5], "at_225_°C_where_the_cycles_give_no_growth": {"left_on_each_nm2": {"CH*": 6.5, "O*": 2.3, "C*": 0.27, "CH2*": 0.12}}}, "r²SCAN+rVV10": {"outcomes": {"50 to 75 °C": "no growth of Ni2Al3", "100 to 175 °C": "self-limited growth, off the film's composition, with solid C favoured", "200 to 225 °C": "self-limited growth, with solid C favoured", "250 °C": "self-limited growth, with solid C favoured; a dose converts or removes nearly all of the main solid within reach, so the amounts may depend on that assumed depth", "275 °C": "self-limited growth, with solid C favoured", "300 to 325 °C": "growth, with solid C favoured; the co-reactant by itself, from the clean face, goes on depositing its own metal", "350 °C": "growth, off the film's composition, with solid C favoured; the co-reactant by itself, from the clean face, goes on depositing its own metal", "375 to 425 °C": "the cycles deposit an excess of the co-reactant's metal, with solid C favoured; the co-reactant by itself, from the clean face, goes on depositing its own metal", "450 to 500 °C": "the cycles deposit an excess of the co-reactant's metal, with solid Al2O3 favoured; the co-reactant by itself, from the clean face, goes on depositing its own metal", "525 °C": "the cycles deposit an excess of the co-reactant's metal, with solid C favoured; the co-reactant by itself, from the clean face, goes on depositing its own metal", "550 °C": "the cycles deposit an excess of the co-reactant's metal, off the film's composition, with solid C favoured; the co-reactant by itself, from the clean face, goes on depositing its own metal", "575 to 650 °C": "the cycles deposit an excess of the co-reactant's metal, off the film's composition, with solid C favoured; a dose converts or removes nearly all of the main solid within reach, so the amounts may depend on that assumed depth; the co-reactant by itself, from the clean face, goes on depositing its own metal"}, "°C": [100, 150, 200, 250, 300, 350, 400], "Ni in a cycle": [0.24, 0.16, 1.1, 1.3, 2.5, 2.5, 0], "Al in a cycle": [0.16, 0.16, 1.1, 1.9, 3.9, 8.5, 29], "Ni from the precursor alone, with no sink for its carbon": [-0.012, 0.017, 0.028, 0.086, 0.0091, 0.0094, 0.017], "Ni from the precursor alone, if its residues can form solids, and its carbon graphite, with no barrier": [-0.012, 0.017, 0.028, 0.17, 0.014, 0.0094, 0.02], "atoms from Al(CH3)3 alone, in one dose after a long exposure of the clean face": [0, 0, 0, 0.041, 0.77, 8.7, 69], "atoms a nm² in a cycle with longer doses of Ni(dmap)2": {"225 °C, where a longer dose's amounts are still changing": {"times as long": [1, 10, 100], "Ni": [1.3, 1.4, 1.5], "Al": [1.5, 1.6, 1.8]}}, "atoms a nm² in a cycle with longer doses of Al(CH3)3": {"275 °C": {"times as long": [1, 10, 100], "Ni": [1.7, 2.7, 2.8], "Al": [2.6, 4.6, 18]}}, "still_changing_in_the_last_cycle": "125 to 200, 375 to 400 and 525 to 550 °C", "C left in broken ligands by its first dose": [0, 0, 3.6, 10, 9.4, 5.2, 0.21], "at_75_°C_where_the_cycles_give_no_growth": {"left_on_each_nm2": {"CH3*": 8.2, "Al(CH3)3*": 0.089, "CH2*": 0.053, "H*": 0.053}, "most_limiting_step": "CH3* → CH3(g), in the dose and purge of Ni(dmap)2. Its barrier on the bare face is 2.53 eV. Made ten times faster both ways, it raises the growth a few cycles later from 0.076 to 0.23, the most of 11 tried that pile up no residue. Over the last 20 of 200 more cycles the mean growth is 0.23 with that haste, and 0.074 without."}}, "optB88-vdW": {"outcomes": {"50 °C": "no growth of Ni2Al3", "75 °C": "no growth of Ni2Al3, with solid Al2O3 favoured", "100 to 225 °C": "no growth of Ni2Al3, with solid C favoured", "250 °C": "self-limited growth, off the film's composition, with solid C favoured; a dose converts or removes nearly all of the main solid within reach, so the amounts may depend on that assumed depth", "275 °C": "self-limited growth, off the film's composition, with solid C favoured", "325 °C": "no growth of Ni2Al3, with solid C favoured", "350 to 375 °C": "no growth of Ni2Al3, with solid C favoured; the co-reactant by itself, from the clean face, goes on depositing its own metal", "400 to 425 °C": "the cycles deposit an excess of the co-reactant's metal, with solid C favoured; the co-reactant by itself, from the clean face, goes on depositing its own metal; the precursor by itself deposits more if its residues can form Ni3C (which is unstable to its elements at 300 °C, and so stands for an impure film)", "450 °C": "the cycles deposit an excess of the co-reactant's metal, with solid C favoured; the co-reactant by itself, from the clean face, goes on depositing its own metal", "475 to 525 °C": "the cycles deposit an excess of the co-reactant's metal, off the film's composition, with solid C favoured; a dose converts or removes nearly all of the main solid within reach, so the amounts may depend on that assumed depth; the co-reactant by itself, from the clean face, goes on depositing its own metal", "550 to 650 °C": "unlimited growth, off the film's composition, with solid C favoured; a dose converts or removes nearly all of the main solid within reach, so the amounts may depend on that assumed depth; the co-reactant by itself, from the clean face, goes on depositing its own metal"}, "°C": [100, 150, 200, 250, 300, 350, 400], "Ni in a cycle": [0.03, 0, 0.058, 0.73, 0.42, 0, 0], "Al in a cycle": [0.017, 0, 0.037, 0.6, 0.81, 0.33, 1.8], "Ni from the precursor alone, with no sink for its carbon": [0, 0.061, 0.0075, 0.12, 0.025, 0.024, 0.13], "the same if its residues can form solids": [0, 0.061, 0.0075, 0.11, 0.029, 0.024, 0.19], "Ni from the precursor alone, if its residues can form solids, and its carbon graphite, with no barrier": [0, 0.061, 0.023, 0.79, 0.03, 0.024, 0.19], "atoms from Al(CH3)3 alone, in one dose after a long exposure of the clean face": [0, 0, 0, 0, 0.03, 0.3, 2.8], "atoms a nm² in a cycle with longer doses of Ni(dmap)2": {"275 °C, where a longer dose's amounts are still changing": {"times as long": [1, 10, 100], "Ni": [1.3, 2.4, 2.9], "Al": [1.3, 2.4, 1.7]}, "300 °C, where a longer dose's amounts are still changing": {"times as long": [1, 10, 100], "Ni": [0.42, 6.7, 0], "Al": [0.81, 7.1, 0.077]}}, "still_changing_in_the_last_cycle": "125, 200 to 225, 300 to 325 and 475 °C", "earlier_cycles_that_did_grow_where_the_last_doesn't,_if_ten_or_more": {"125 °C": 21, "150 °C": 12, "200 °C": 14, "225 °C": 46, "325 °C": 43}, "C left in broken ligands by its first dose": [0, 0, 6.9, 11, 9.9, 5.0, 0.76], "at_225_°C_where_the_cycles_give_no_growth": {"left_on_each_nm2": {"CH*": 5.6, "O*": 3.0, "CH2*": 0.59, "C*": 0.33}, "most_limiting_step": "CH3* → CH3(g), in the dose and purge of Al(CH3)3. Its barrier on the bare face is 2.64 eV. Made ten times faster both ways, it raises the growth a few cycles later from 0.059 to 0.38, the most of 9 tried that pile up no residue. Over the last 20 of 200 more cycles the mean growth is 0.77 with that haste, and 0.13 without."}}, "RPBE": {"outcomes": {"50 to 100 °C": "no growth of Ni2Al3, with solid Al2O3 favoured", "125 °C": "self-limited growth, off the film's composition", "150 to 275 °C": "no growth of Ni2Al3, with solid C favoured", "300 °C": "no growth of Ni2Al3, with solid C favoured; the co-reactant by itself, from the clean face, goes on depositing its own metal", "325 to 400 °C": "the cycles deposit an excess of the co-reactant's metal, with solid C favoured; the co-reactant by itself, from the clean face, goes on depositing its own metal", "425 to 550 °C": "unlimited growth, off the film's composition, with solid C favoured; the co-reactant by itself, from the clean face, goes on depositing its own metal", "575 to 600 °C": "unlimited growth, off the film's composition, with solid C favoured", "625 °C": "unlimited growth, off the film's composition, with solid C favoured; the co-reactant by itself, from the clean face, goes on depositing its own metal", "650 °C": "unlimited growth, off the film's composition, with solid C favoured; a dose converts or removes nearly all of the main solid within reach, so the amounts may depend on that assumed depth; the co-reactant by itself, from the clean face, goes on depositing its own metal"}, "°C": [100, 150, 200, 250, 300, 350, 400], "Ni in a cycle": [0, 0.0065, 0, 0, 0, 0.014, 0.12], "Al in a cycle": [0, 0.0088, 0.0095, 0.012, 0.31, 3.4, 20], "Ni from the precursor alone, with no sink for its carbon": [0, 0, 0.21, 1.9, 16, 160, 1100], "Ni from the precursor alone, if its residues can form solids, and its carbon graphite, with no barrier": [0, 0, 0.21, 2.0, 17, 170, 1200], "atoms from Al(CH3)3 alone, in one dose after a long exposure of the clean face": [0, 0, 0, 0.018, 0.32, 3.3, 20], "still_changing_in_the_last_cycle": "125 to 175 and 225 to 275 °C", "earlier_cycles_that_did_grow_where_the_last_doesn't,_if_ten_or_more": {"150 °C": 18}, "C left in broken ligands by its first dose": [0, 0, 0.014, 0.62, 0.056, 0.012, 0.0064], "at_100_°C_where_the_cycles_give_no_growth": {"left_on_each_nm2": {"Al(dmap)*": 2.5, "Ni(dmap)*": 2.1, "dmap*": 0.33}, "Ni in a cycle, as the mean of the last 20 of 200 more": 0.29, "most_limiting_step": "None was confirmed. Making Al(CH3)3* → Al(CH3)2* + CH3* ten times faster both ways raises the growth a few cycles later from 0.00056 to 0.23, the most of 2 tried that pile up no residue, but that gain fades. Over the last 20 of 200 more cycles the mean growth is 0.16 with that haste, and 0.29 without. No other step was followed so long."}}, "rev-vdW-DF2, if every adsorbate crowds every other": {"50 to 75 °C": "no growth of Ni2Al3", "100 to 200 °C": "no growth of Ni2Al3, with solid Al2O3 favoured", "225 °C": "no growth of Ni2Al3, with solid C favoured", "250 °C": "unlimited growth, off the film's composition, with solid C favoured", "275 to 300 °C": "no growth of Ni2Al3, with solid C favoured", "325 °C": "self-limited growth, off the film's composition, with solid C favoured", "350 °C": "self-limited growth, off the film's composition", "375 °C": "growth, off the film's composition; the co-reactant by itself, from the clean face, goes on depositing its own metal", "400 to 650 °C": "no growth of Ni2Al3, with solid Al2O3 favoured; the co-reactant by itself, from the clean face, goes on depositing its own metal"}}, "one_simulated_cycle": {"about": "Cycle 100 of rev-vdW-DF2's simulation at 250 °C, on each nm². Only the largest amounts are given.", "doses": [{"dose": "Ni(dmap)2", "gases_given_off_less_taken_up": {"Ni(dmap)2(g)": -0.15}, "left_after_its_purge": {"CH*": 5.3, "O*": 2.4, "C*": 1.8, "Al(dmap)*": 0.3, "Ni*": 0.18}, "change_in_solids": {"NiAl(s)": 0.42, "Ni3Al4(s)": -0.12, "Ni2Al3(s)": -0.1, "Ni5Al3(s)": 0.024}}, {"dose": "Al(CH3)3", "gases_given_off_less_taken_up": {"Al(CH3)3(g)": -0.47, "Al(dmap)(CH3)2(g)": 0.31, "H2(g)": 0.0077}, "left_after_its_purge": {"CH*": 5.3, "O*": 2.4, "C*": 1.8}, "change_in_solids": {"NiAl(s)": -0.28, "Ni3Al4(s)": 0.12, "Ni2Al3(s)": 0.1, "Ni5Al3(s)": -0.024}}]}, "simulated_window_up_to_400_°C": {"rev-vdW-DF2": "none", "r²SCAN+rVV10": "none", "optB88-vdW": "none", "RPBE": "none", "agreement": "No functional has one.", "rev-vdW-DF2, if every adsorbate crowds every other": "none", "self-limited growth, without the window's other conditions": {"rev-vdW-DF2": "none", "r²SCAN+rVV10": "100 to 275 °C", "optB88-vdW": "250 to 300 °C", "RPBE": "125 °C"}}}